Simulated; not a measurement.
{"formula": "Ni0.75Mg0.25PdF6", "space_group": "R-3", "property": "random alloy", "of": {"alloy": "Ni1-xMgxPdF6", "x": 0.25}, "method": {"name": "r²SCAN+U (U = 2.4 eV on Ni) on a special quasirandom cell of 128 atoms, at 0 K and without the entropy of mixing; the gap is HSE06's without spin–orbit coupling, from that cell's highest filled level to its lowest empty one", "program": "The DFT code, and icet 4.0 for the arrangement", "known_error": "In our tests on 44 magnetic insulators of 3d metals, HSE06 missed the measured gap, mostly an edge of absorption, by 0.7 eV on average, and was usually too wide."}, "notes": ["The gap is that of one small arrangement, whose outermost levels may lie on a few atoms, so it can differ in a larger cell.", "In our tests two codes' mixing energies differed by up to 1.3 meV per atom, which here would be 0.06 eV in the interaction parameter.", "r²SCAN+U can choose the wrong magnetic order for an end member, or give one to a crystal that really has none.", "The cell holds only 4 Mg atoms, so it is a rough stand-in for a random alloy.", "The distances are means over each shared site's 6 nearest atoms."], "structure": {"cell": {"a": 4.909, "c": 13.546}, "sites": [[{"Ni": 0.75, "Mg": 0.25}, "3a", 0, 0, 0], ["Pd", "3b", 0, 0, 0.5], ["F", "18f", -0.008, 0.347, 0.751]], "relaxed_in": "r²SCAN+U", "starting_structure": "one between the relaxed NiPdF6 and MgPdF6, both begun in the structure of NiPdF6, which is a calculated one from the Materials Cloud three-dimensional crystals database, as copied in the data set Massive Atomic Diversity"}, "values": {"band_gap_eV": 3.37, "mixing_energy_meV_per_atom": 0.2, "interaction_parameter_eV_per_shared_site": 0.011, "formation_energy_eV_per_atom": -1.945, "net_spin_moment_μB_per_atom": 0.19, "mean_sizes_of_spin_moments_in_atomic_spheres_μB": {"Ni": 1.73}, "density_g_per_cm3": 4.77, "volume_Å3_per_atom": 11.78, "volume_above_vegards_law_percent": -0.1, "mean_nearest_neighbour_distances_Å": {"Ni–F": 1.99, "Mg–F": 1.99}}, "ground_state": {"method": "r²SCAN+U", "program": "dft", "energy_above_hull_meV_per_atom": 0}, "notes_on_the_results": {"notes": ["The cell's spins were started in the ferromagnetic order that was found for NiPdF6. No other start was tried, so a lower state may exist, and a real alloy's spins may be disordered. The mixing energy is taken from each end member's own lowest state, which for MgPdF6 has no moments.", "The structure is the supercell's average, in NiPdF6's symmetry, and the atoms lie up to 0.03 Å from its sites. A learned potential took the relaxation's first steps, and DFT finished it.", "The formation energy is relative to hcp Mg, Ni's fitted energy, fcc Pd (ferromagnetic in r²SCAN, unlike the real metal; the moments lower that metal by about 10 meV per Pd atom) and F₂'s fitted energy."]}, "run_times": {"this_property": ["r²SCAN+U single point, 8 runs: from 5 s (8 atoms, 100 k-points, light settings) to 22 s (8 atoms, 8×8×8 k-mesh, spin-polarised) on 4 vCPUs (AMD EPYC), summing to 92 s.", "r²SCAN+U single point, 5 runs (spin-polarised): from 6 s (16 atoms, 64 k-points, light settings) to 54 s (32 atoms, 128 k-points) on 16 vCPUs (AMD EPYC), summing to 1.8 min.", "r²SCAN+U relaxation (8 atoms, 98 k-points, spin-polarised, 7 steps): 17 s on 4 vCPUs (AMD EPYC).", "r²SCAN+U single point with band energies, 3 runs (8 atoms, 8×8×8 k-mesh, spin-polarised): from 7 s (bands at 48 k-points) to 9 s (bands at 38 k-points) on 16 vCPUs (AMD EPYC), summing to 25 s.", "The learned potential PET-MAD, first guess at the structure, which DFT may not use (8 atoms): 10 s on 4 vCPUs (Intel Xeon).", "r²SCAN single point, 2 runs (8 atoms): 7 s (432 k-points) and 8 s (100 k-points, spin-polarised) on 4 vCPUs (AMD EPYC).", "r²SCAN relaxation (8 atoms, 100 k-points, 6 steps): 9 s on 4 vCPUs (AMD EPYC).", "r²SCAN single point with band energies, 3 runs (8 atoms, 432 k-points): from 8 s (bands at 38 k-points) to 11 s (bands at 138 k-points) on 4 vCPUs (AMD EPYC), summing to 28 s.", "The learned potential PET-OMat, relaxations of the shaken end members, with the choice of their supercell (128 atoms): 54 s on 4 vCPUs (AMD EPYC).", "icet and the learned potential PET-OMat, search for a special quasirandom structure, and its relaxation to start DFT from (128 atoms): 41 s on 4 vCPUs (AMD EPYC).", "r²SCAN+U relaxation (128 atoms, 8 k-points, spin-polarised, 6 steps): 4.0 min on 16 vCPUs (AMD EPYC).", "r²SCAN+U single point (128 atoms, 3×3×3 k-mesh, spin-polarised): 11 min on 16 vCPUs (AMD EPYC).", "r²SCAN+U single point with band energies, 2 runs (128 atoms, 3×3×3 k-mesh, spin-polarised): 10 min (bands at 8 k-points) and 21 min (bands at 52 k-points) on 16 vCPUs (AMD EPYC).", "HSE06 single point (128 atoms, 8 k-points, spin-polarised): 9.8 min on 32 vCPUs (AMD EPYC).", "Together these used 18 vCPU-hours.", "Its runs, timed or not, include those on its pure end members."]}}